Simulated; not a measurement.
{"formula": "C9H13N3O", "space_group": "P-1", "property": "effective masses", "method": {"name": "r²SCAN+rVV10 without spin–orbit coupling or phonons, as the bare bands' conductivity masses, averaged over each edge's carriers at 300 K", "program": "The DFT code and BoltzTraP2 26.3.1"}, "notes": ["A carrier's mass is the harmonic mean over directions.", "The distance to the next band is the least at one k-point, among the states within 0.1 eV of the edge.", "A density-of-states mass gives the effective density of states at 300 K, and can lie under the conductivity mass where a band isn't parabolic.", "Values are capped at 50 mₑ. A heavier mass is only rough, and the interpolation's noise can make it far too light.", "Coordinates of k are in the reciprocal axes of the conventional cell.", "The remaining notes are on the crystal's structure and ground state.", "In a crystal of molecules, the gap in r²SCAN+rVV10 was typically 35 to 45% narrower than by G₀W₀ in our tests."], "caution": "Some of these results are doubtful; see the notes after them.", "values": {"electron_mass_mₑ": 2.6, "electron_masses_by_direction_mₑ": {"at 8° from a": 1.5, "at 8° from the normal to the ac plane": 2.1, "normal to the ab plane": "over 50"}, "electron_density_of_states_mass_mₑ": 2.8, "effective_density_of_conduction_states_at_300_K_per_cm3": 1.2e+20, "conduction_bottom_at": "Γ", "distance_to_the_next_conduction_band_eV": 0.02, "hole_mass_mₑ": 28, "hole_masses_by_direction_mₑ": {"at 29° from [1−10]": 18, "at 36° from the normal to the bc plane": 31, "at 23° from [011]": "over 50"}, "hole_density_of_states_mass_mₑ": 11, "effective_density_of_valence_states_at_300_K_per_cm3": 8.8e+20, "valence_top_at": "zone-boundary point k = (0, 0, 0.5)", "distance_to_the_next_valence_band_eV": 0.05}, "structure": {"cell": {"a": 5.138, "b": 5.87, "c": 14.831, "alpha": 88.77, "beta": 84.01, "gamma": 83.89}, "sites": [["C", "2i", 0.005, 0.3459, 0.3949], ["C", "2i", 0.1247, 0.542, 0.3436], ["C", "2i", 0.222, 0.2449, 0.7365], ["C", "2i", 0.2247, 0.818, 0.0603], ["C", "2i", 0.2471, 0.4303, 0.7915], ["C", "2i", 0.3787, 0.0385, 0.7498], ["C", "2i", 0.4244, 0.4087, 0.8568], ["C", "2i", 0.417, 0.7945, 0.1303], ["C", "2i", 0.445, 0.979, 0.1853], ["H", "2i", -0.001, 0.1097, 0.6488], ["H", "2i", 0.0411, 0.917, 0.0863], ["H", "2i", 0.1305, 0.5933, 0.7837], ["H", "2i", 0.1763, 0.6511, 0.0402], ["H", "2i", 0.2231, 0.4733, 0.2792], ["H", "2i", 0.2393, 0.8954, 0.4982], ["H", "2i", 0.2804, 0.5918, 0.3815], ["H", "2i", 0.3028, 0.9064, -0.0008], ["H", "2i", 0.3307, 0.444, 0.5677], ["H", "2i", 0.3227, 0.1397, 0.1778], ["H", "2i", 0.3656, 0.8932, 0.7071], ["H", "2i", 0.4402, 0.5559, 0.8982], ["H", "2i", 0.5044, 0.8342, 0.5531], ["O", "2i", 0.1332, 0.1557, 0.403], ["N", "2i", 0.0589, 0.2597, 0.6672], ["N", "2i", 0.244, 0.6087, 0.5699], ["N", "2i", 0.3767, 0.7671, 0.515]], "relaxed_in": "r²SCAN+rVV10", "starting_structure": "a measured one from the Crystallography Open Database"}, "ground_state": {"method": "r²SCAN+rVV10", "program": "dft", "energy_above_hull_meV_per_atom": 167, "magnetic_order": "none"}, "notes_on_the_results": {"notes": ["The conduction band comes within 0.02 eV of its bottom at the zone-boundary point k = (0, 0, 0.5) too.", "Electrons, whose edge lies at Γ: 1.49 mₑ at 8° from a, 2.11 at 8° from the normal to the ac plane and 64 normal to the ab plane, with a harmonic mean of 2.59. Their band comes within 0.02 eV of that edge at the zone-boundary point k = (0, 0, 0.5), where the gap counts as direct. Their density-of-states mass, with all bands and valleys, is 2.77 mₑ. At the edge's own wavevector, the next band lies 0.07 eV higher. Among the states within 0.1 eV of the edge, that vertical distance falls to about 0.02 eV.", "Holes, whose edge lies at the zone-boundary point k = (0, 0, 0.5): 17.6 mₑ at 29° from [1−10], 31.2 at 36° from the normal to the bc plane and 53 at 23° from [011], with a harmonic mean of 27.9. Their density-of-states mass, with all bands and valleys, is 10.8 mₑ. At the edge's own wavevector, the next band lies 0.16 eV lower. Among the states within 0.1 eV of the edge, that vertical distance falls to about 0.05 eV.", "The remaining notes are on the crystal's structure and ground state.", "Its volume ends 5% smaller than in the measured structure from which it began. The calculation leaves out thermal and zero-point expansion."], "on_the_method": {"known_error": "We have no test on crystals of molecules or on bands as narrow as its holes', whose masses depend strongly on the functional, and whose real carriers often hop as small polarons."}}, "run_times": {"this_property": ["r²SCAN+rVV10 single point with band energies, 5 runs (52 atoms, 24 k-points): from 14 s (bands at 62 k-points) to 32 s (bands at 320 k-points) on 16 vCPUs (AMD EPYC), summing to 1.9 min.", "BoltzTraP2, band interpolation and Boltzmann transport (52 atoms, 5 bands, 311 irreducible k-points): 5 s on 4 vCPUs (AMD EPYC).", "Together these used 31 vCPU-minutes."]}}